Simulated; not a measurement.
{"formula": "Zr6O11", "space_group": "Pmm2", "property": "electronic permittivity and Born charges", "method": {"name": "HSE06 perturbation theory, with the ions held, on the structure from r²SCAN", "program": "dft", "known_error": "In our tests of HSE06 on 19 crystals without moments, the electronic permittivity was typically 2% from the measured one, and at worst 35% too low."}, "notes": ["The indices and the reflectance, at normal incidence, hold well below the gap and above the vibrations, and the polarisability is by Clausius and Mossotti's relation. A single permittivity is a mean over directions, and the single index and the reflectance follow from the mean electronic permittivity. The principal indices are listed lowest first, and the birefringence is their spread.", "Tensors have x along a and y in the plane of a and b, and a Born tensor is that of the atom at its site's listed position, with a row for each direction of the field. An element's sites are numbered in the structure's order.", "The structure's stability wasn't tested in HSE06."], "caution": "Some of these results are doubtful; see the notes after them.", "values": {"electronic_permittivity": 6.03, "refractive_index": 2.45, "principal_refractive_indices": [2.238, 2.554, 2.559], "birefringence": 0.321, "reflectance_below_the_gap": 0.177, "electronic_polarisability_Å3_per_formula_unit": 30.2, "electronic_permittivity_tensor": [[6.53, 0, 0], [0, 6.55, 0], [0, 0, 5.01]], "born_charges_e": [{"site": "Zr1", "mean": 5.57, "tensor": [[5.63, 0, 0], [0, 5.64, 0], [0, 0, 5.45]]}, {"site": "Zr2", "mean": 3.8, "tensor": [[4.33, 0, 0], [0, 4.31, 0], [0, 0, 2.75]]}, {"site": "Zr3", "mean": 5.58, "tensor": [[5.65, 0, 0], [0, 5.61, 0], [0, 0, 5.5]]}, {"site": "Zr4", "mean": 5.3, "tensor": [[4.98, 0, 0], [0, 7.23, 0], [0, 0, 3.69]]}, {"site": "Zr5", "mean": 5.5, "tensor": [[5.59, 0, 0], [0, 5.66, 0], [0, 0, 5.25]]}, {"site": "Zr6", "mean": 5.59, "tensor": [[5.64, 0, 0], [0, 5.62, 0], [0, 0, 5.52]]}, {"site": "O1", "mean": -2.76, "tensor": [[-2.02, 0, 0], [0, -3.67, 0], [0, 0, -2.6]]}, {"site": "O2", "mean": -3.1, "tensor": [[-4.26, 0, 0], [0, -3.51, 0], [0, 0, -1.53]]}, {"site": "O3", "mean": -2.6, "tensor": [[-2.15, 0, 0], [0, -3.48, 0], [0, 0, -2.16]]}, {"site": "O4", "mean": -2.79, "tensor": [[-3.55, 0, 0], [0, -2.08, 0], [0, 0, -2.73]]}, {"site": "O5", "mean": -2.79, "tensor": [[-2.08, 0, 0], [0, -3.53, 0], [0, 0, -2.78]]}, {"site": "O6", "mean": -2.8, "tensor": [[-3.57, 0, 0], [0, -2.05, 0], [0, 0, -2.78]]}, {"site": "O7", "mean": -3.06, "tensor": [[-1.88, 0, 0], [0, -4.67, 0], [0, 0, -2.62]]}, {"site": "O8", "mean": -3.08, "tensor": [[-3.05, 0, 0], [0, -3.44, 0], [0, 0, -2.76]]}, {"site": "O9", "mean": -2.78, "tensor": [[-3.57, 0, 0], [0, -2.03, 0], [0, 0, -2.74]]}, {"site": "O10", "mean": -2.79, "tensor": [[-2.03, 0, 0], [0, -3.62, 0], [0, 0, -2.73]]}, {"site": "O11", "mean": -2.8, "tensor": [[-3.66, 0, 0], [0, -1.99, 0], [0, 0, -2.74]]}]}, "structure": {"cell": {"a": 3.587, "b": 3.604, "c": 15.612}, "sites": [["Zr", "1a", 0, 0, 0], ["Zr", "1a", 0, 0, 0.3313], ["Zr", "1a", 0, 0, 0.6645], ["Zr", "1d", 0.5, 0.5, 0.1665], ["Zr", "1d", 0.5, 0.5, 0.4969], ["Zr", "1d", 0.5, 0.5, 0.8319], ["O", "1b", 0, 0.5, 0.0655], ["O", "1b", 0, 0.5, 0.2337], ["O", "1b", 0, 0.5, 0.3972], ["O", "1b", 0, 0.5, 0.5641], ["O", "1b", 0, 0.5, 0.7311], ["O", "1b", 0, 0.5, 0.8984], ["O", "1c", 0.5, 0, 0.1046], ["O", "1c", 0.5, 0, 0.4311], ["O", "1c", 0.5, 0, 0.5989], ["O", "1c", 0.5, 0, 0.7669], ["O", "1c", 0.5, 0, 0.9351]], "relaxed_in": "r²SCAN", "starting_structure": "a calculated one from the Alexandria database"}, "ground_state": {"method": "r²SCAN", "program": "dft", "energy_above_hull_meV_per_atom": 82, "magnetic_order": "none"}, "notes_on_the_results": {"notes": ["Where the gap without exact exchange is narrow or closed, as it is here, HSE06's electronic permittivity can be far off.", "The remaining notes are on the crystal's structure and ground state.", "Learned potentials relaxed some other structures of this formula and put them higher, and DFT didn't calculate them, so one may still be lower.", "At its size, the gap in r²SCAN is typically 20 to 40% too narrow, by our tests, and can be under half the real one."]}, "run_times": {"this_property": ["HSE06 single point (17 atoms, 40 k-points): 20 s on 16 vCPUs (AMD EPYC).", "HSE06 DFPT permittivity and Born charges with their ground state (17 atoms, 40 k-points, further k-points of its own for the field's response): 1.9 min on 16 vCPUs (AMD EPYC).", "Together these used 37 vCPU-minutes."]}}